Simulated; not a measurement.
{"formula": "C23H16S", "space_group": "P-1", "property": "relaxed structure and formation energy", "method": {"name": "r²SCAN+rVV10", "program": "dft", "known_error": "On molecular and organic crystals with hydrogen in our tests, none with a Hubbard U, it put 14 formation energies 0.1 eV per atom below their measured enthalpies, and made volumes 5% too small, on average. Its competing phases and elements may have used any of our builds. Put on one zero, their energies agreed within 0.13 meV per atom in nine of ten, but about one magnetic run in fifty ended in another state."}, "notes": ["The hull is built from a list of measured and predicted phases of these elements, in the same method. Most of those were relaxed by a learned potential and then loosely by DFT, which in a few left the potential's cell as it was.", "The formation energy leaves out zero-point energy, which matters with so much hydrogen.", "The cohesive energy is relative to free atoms, and not to free molecules.", "An organic compound can lie far above the hull and still keep, since its bonds change only over high barriers.", "The groups are judged by their atoms' distances, and leave out bonds to metals.", "A label such as C1 counts that element's sites, in the structure's order.", "The formation energy is relative to graphite, H₂ molecules and orthorhombic S₈.", "Our list of phases has no other structure of this formula, so none was compared.", "In a crystal of molecules, the gap in r²SCAN+rVV10 was typically 35 to 45% narrower than by G₀W₀ in our tests."], "values": {"formation_energy_eV_per_atom": 0.012, "energy_above_hull_meV_per_atom": 141, "cohesive_energy_eV_per_atom": 5.43, "band_gap_eV": 2.44, "gap_is_direct": true, "least_direct_gap_eV": 2.44, "density_g_per_cm3": 1.39, "volume_Å3_per_atom": 9.69, "magnetic_order": "none", "covalent_groups_of_non_metals_per_formula_unit": {"C23H16S": 1}, "dimensions_of_bonding": 0, "is_polar": false, "nearest_neighbours_Å": {"C–H": 1.08, "C–C": 1.37, "C–S": 1.74}, "neighbours": {"C1, C3, C5, C10, C13, C14, C15, C16, C17, C18, C20, C21 and C22": "1 H at 1.08 to 1.09 Å and 2 C at 1.37 to 1.42 Å (C–C–C 118 to 121°)", "C2, C4, C6, C8, C9, C12 and C19": "3 C at 1.38 to 1.50 Å", "C7 and C23": "2 C at 1.38 to 1.42 Å (122 to 123° apart) and 1 S at 1.74 to 1.75 Å", "C11": "3 H at 1.09 Å and 1 C at 1.50 Å", "H1, H2, H3, H4, H5, H6, H7, H8, H9, H10, H11, H12, H13, H14, H15 and H16": "1 C at 1.08 to 1.09 Å", "S": "2 C at 1.74 and 1.75 Å (92° apart)"}, "lowest_mixture_of_other_formulas": [{"formula": "CH4", "space_group": "I-43m", "share_of_atoms": 0.5, "formation_energy_eV_per_atom": -0.258, "structure_is_from": "the Materials Project"}, {"formula": "C", "share_of_atoms": 0.475}, {"formula": "S", "share_of_atoms": 0.025}], "energy_above_that_mixture_meV_per_atom": 141}, "structure": {"cell": {"a": 6.245, "b": 10.609, "c": 12.742, "alpha": 108.92, "beta": 101.66, "gamma": 93.18}, "sites": [["C", "2i", 0.0151, 0.0686, 0.2928], ["C", "2i", 0.0354, 0.7254, 0.4117], ["C", "2i", 0.0564, 0.1271, 0.4108], ["C", "2i", 0.0882, 0.7914, 0.5375], ["C", "2i", 0.0873, 0.4027, 0.83], ["C", "2i", 0.1056, 0.6897, 0.2203], ["C", "2i", 0.1537, 0.3656, 0.6426], ["C", "2i", 0.1699, 0.7539, 0.342], ["C", "2i", 0.1714, 0.9099, 0.7772], ["C", "2i", 0.1763, 0.3289, 0.1702], ["C", "2i", 0.2138, 0.9702, 0.9046], ["C", "2i", 0.2169, 0.4313, 0.763], ["C", "2i", 0.2407, 0.7201, 0.1525], ["C", "2i", 0.2771, 0.7718, 0.6077], ["C", "2i", 0.2655, 0.3233, 0.077], ["C", "2i", 0.2874, 0.4073, 0.2803], ["C", "2i", 0.3173, 0.8298, 0.7255], ["C", "2i", 0.3674, 0.8448, 0.3887], ["C", "2i", 0.4204, 0.5212, 0.7978], ["C", "2i", 0.4323, 0.8074, 0.201], ["C", "2i", 0.4658, 0.3983, 0.0924], ["C", "2i", 0.4962, 0.8704, 0.3206], ["C", "2i", 0.4898, 0.4805, 0.2955], ["H", "2i", 0.0174, 0.273, 0.1575], ["H", "2i", 0.0733, 1.0175, 0.9305], ["H", "2i", 0.1306, 0.006, 0.2551], ["H", "2i", 0.1319, 0.4514, 0.9219], ["H", "2i", 0.2025, 0.1093, 0.4637], ["H", "2i", 0.1764, 0.2613, -0.0083], ["H", "2i", 0.1888, 0.6713, 0.0606], ["H", "2i", 0.2156, 0.412, 0.3519], ["H", "2i", 0.246, 0.8944, 0.9451], ["H", "2i", 0.3587, 0.0465, 0.9403], ["H", "2i", 0.3922, 0.7096, 0.5695], ["H", "2i", 0.3514, 0.0611, 0.6421], ["H", "2i", 0.4173, 0.8932, 0.4804], ["H", "2i", 0.4641, 0.8119, 0.7782], ["H", "2i", 0.4686, 0.604, 0.9807], ["H", "2i", 0.4634, 0.1722, 0.8515], ["S", "2i", 0.3425, 0.4153, 0.5746]], "relaxed_in": "r²SCAN+rVV10", "before_relaxation": {"source": "a measured one from the Crystallography Open Database", "space_group": "P-1", "cell": {"a": 6.24, "b": 11.173, "c": 12.999, "alpha": 109.28, "beta": 100.23, "gamma": 93.92}, "sites": [["C", "2i", 0.0061, 0.0673, 0.3008], ["C", "2i", 0.0247, 0.7249, 0.4089], ["C", "2i", 0.0493, 0.1237, 0.4156], ["C", "2i", 0.0765, 0.7882, 0.5327], ["C", "2i", 0.0889, 0.3989, 0.8258], ["C", "2i", 0.1012, 0.6907, 0.222], ["C", "2i", 0.1606, 0.3631, 0.643], ["C", "2i", 0.1614, 0.7535, 0.3407], ["C", "2i", 0.1618, 0.9036, 0.766], ["C", "2i", 0.1822, 0.3382, 0.1789], ["C", "2i", 0.2067, 0.9643, 0.8913], ["C", "2i", 0.22, 0.427, 0.7606], ["C", "2i", 0.2388, 0.7216, 0.1558], ["C", "2i", 0.2468, 0.7601, 0.6], ["C", "2i", 0.2717, 0.3329, 0.0873], ["C", "2i", 0.2884, 0.4148, 0.2847], ["C", "2i", 0.2881, 0.8165, 0.7144], ["C", "2i", 0.355, 0.8425, 0.3848], ["C", "2i", 0.4228, 0.5143, 0.7932], ["C", "2i", 0.4235, 0.8068, 0.2022], ["C", "2i", 0.4672, 0.4063, 0.1005], ["C", "2i", 0.4829, 0.8684, 0.3185], ["C", "2i", 0.487, 0.4873, 0.2982], ["H", "2i", 0.0482, 0.2892, 0.1684], ["H", "2i", 0.0779, 0.9977, 0.9136], ["H", "2i", 0.0935, 0.0079, 0.2681], ["H", "2i", 0.1264, 0.4399, 0.9028], ["H", "2i", 0.1652, 0.1019, 0.4585], ["H", "2i", 0.1988, 0.2791, 0.0165], ["H", "2i", 0.2009, 0.6822, 0.0787], ["H", "2i", 0.2282, 0.4178, 0.3459], ["H", "2i", 0.2443, 0.9013, 0.9243], ["H", "2i", 0.3267, 0.0327, 0.9158], ["H", "2i", 0.3361, 0.7017, 0.5676], ["H", "2i", 0.3898, 0.0729, 0.65], ["H", "2i", 0.3963, 0.8846, 0.4616], ["H", "2i", 0.4042, 0.7951, 0.7576], ["H", "2i", 0.4743, 0.597, 0.9612], ["H", "2i", 0.4884, 0.1752, 0.843], ["S", "2i", 0.3508, 0.4102, 0.5752]]}}, "measured": ["Measured at an unlisted temperature: a = 6.240 Å, b = 11.173 Å, c = 12.999 Å, α = 109.28°, β = 100.23° and γ = 93.92° (Gopinath et al., Acta Crystallographica E, 2016; COD 2241818). The relaxed volume is 7.0% smaller. In the measured cell, the relaxed fractional coordinates put every atom but H within 0.23 Å of its measured place, and every H within 0.41 Å. A measured place of H is often rough, above all where it was found with X-rays, which hardly see H and put it too near the atom that it is bonded to."], "notes_on_the_results": {"notes": ["DFT reaches this structure both by itself and after a learned potential has taken the relaxation's first steps. No distortion of lower symmetry was looked for, except any that an order of spins or orbitals brings, so the crystal may be unstable against one.", "Its volume ends 7% smaller than in the measured structure from which it began. The calculation leaves out thermal and zero-point expansion.", "The strongest bonds, judged by their lengths, form separate C₂₃H₁₆S groups, and the shortest contact between those is H–H at 2.16 Å. Between atoms other than H it is C–C at 3.37 Å.", "No moments survive from a start with parallel spins.", "The band gap is direct, at a point near k = (0.03, −0.42, 0.5). The valence bands are as high at a point near k = (0.06, 0.33, −0.39), to within 0.01 eV. The conduction bands are as low at the zone-boundary point k = (0, 0, 0.5), to within 0.01 eV. Here k is in the reciprocal axes of the conventional cell."]}, "run_times": {"relaxation_and_ground_state": ["The learned potential PET-MAD, first guess at the structure, which DFT may not use (80 atoms): 74 s on 4 vCPUs (AMD EPYC).", "r²SCAN+rVV10 single point, 2 runs (80 atoms, 16 k-points, spin-polarised): 14 to 54 s each on 16 vCPUs.", "r²SCAN+rVV10 relaxation, 4 runs (80 atoms): from 22 s (54 k-points, 2 steps) to 71 s (12 k-points, 13 steps) on 16 vCPUs, summing to 3.1 min.", "r²SCAN+rVV10 single point with band energies, 3 runs (80 atoms, 16 k-points): from 9 s (bands at 15 k-points) to 27 s (bands at 68 k-points) on 16 vCPUs (AMD EPYC), summing to 59 s.", "Together these used 89 vCPU-minutes."]}}